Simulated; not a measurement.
{"fragment": "CH2CC", "formula": "C3H2", "face": "θ-CuAl₂(001)", "about": "Part of a network of reactions for the thermal atomic layer deposition of CuAl2 on itself. The slab was cut from the crystal at rev-vdW-DF2's lattice (a = 6.044, c = 4.870 Å), and is 7.1 Å thick, with its lowest 55% of atoms held and Al outermost. In rev-vdW-DF2 it had the lowest surface energy of 29 endings of 9 low-index faces that aren't polar, each in its smallest cell, at chemical potentials midway between those of the film's equilibria with its two neighbouring solids. In rev-vdW-DF2's tests of this slab with Cl, CO and an adatom, a finer k-mesh than the energies' moved an energy of adsorption by up to 0.07 eV (5.8%), a wider cell (where the site was the same) by 0.02 eV (1.8%), and more held layers by 0.10 eV (8.0%), where the percentages are of those energies' mean size. The film is taken to be this form of the crystal, though it may grow in another, or be amorphous.", "method": "Plane-wave PAW DFT. rev-vdW-DF2 made the structures and vibrations, from starts that learned potentials proposed, and r²SCAN+rVV10, optB88-vdW and RPBE are single points on those structures. optB88-vdW is close kin to rev-vdW-DF2, so their agreement shows little, and RPBE has no dispersion, so it binds large fragments too weakly. A star marks what is adsorbed. Each fragment is alone in its cell on a clean face, where a film that grows is crowded and rough. Energies are electronic, with no zero-point energy unless they say so. The slab is Al64Cu24, with its lowest 48 atoms held, in a cell of 1.46 nm² by 22.5 Å, with a dipole correction. Its k-mesh is 3×3 for structures and 3×3 for energies, which are extrapolated from a Gaussian smearing of 0.2 eV. Each energy had a search for lower electronic states. rev-vdW-DF2's also tested for a magnet, and the other methods have spin only where it found one. Free molecules and solids were relaxed in rev-vdW-DF2 too, in cells and meshes of their own, and each method has one cutoff for them and the slab. Atoms count as bonded within 1.22 times the sum of their covalent radii plus 0.1 Å, and hollows of different stacking aren't told apart. Wavenumbers are with the slab held still, so by the reduced mass the stretch of a bond to one of its atoms is too low, by up to about half where that atom is much the lighter.", "search": "The learned potential PET-MAD relaxed 112 starts, which were made by docking it at random sites. It then tried 64 changes to the lowest. Another learned potential relaxed 144 more starts. DFT relaxed 4 of the proposed structures.", "known_errors": ["Against 9 binding energies of H, O and small molecules on Ru, Rh and Ir, derived from measurements, the mean absolute error was 0.33 eV (29% of the mean size) in rev-vdW-DF2, 0.49 (43%) in r²SCAN+rVV10, 0.33 (29%) in optB88-vdW and 0.29 (25%) in RPBE. In rev-vdW-DF2, all of them were too strong. RPBE's error is mostly that of NH₃ and two alkanes, which it binds too weakly or not at all. In rev-vdW-DF2, 7 differences between them of over 0.2 eV (0.61 on average) were 25% off, and 100% had the right sign. So rev-vdW-DF2 missed our pass mark (0.2 eV and 25%, with differences under 50% off and 85% right in sign). Trends between faces are barely tested. No measured case had a halogen, a precursor or a large ligand, or was on Mo or a compound.", "A random 75 early fragments were searched again, about three times as hard and from another seed. In rev-vdW-DF2 that found a state over 0.1 eV lower (3% of a mean formation energy) in 6 of them, by at most 0.8 eV. The larger ones among them had had about 50 to 65 starts on PET-MAD, where later ones have 112."], "first_starts_that_became_something_else_on_PET-MAD": {"cyclo[CCCH2]*": 1}, "formation_energy_eV": {"reaction": "3 CH4(g) → CH2CC* + 5 H2(g)", "rev-vdW-DF2": 3.78, "r²SCAN+rVV10": 4.27, "optB88-vdW": 3.56, "RPBE": 4.55, "range": "0.99 eV, 25% of their mean size (0.71 eV without RPBE)", "signs": "agree"}, "in_rev-vdW-DF2": {"bonded": "C to 2 Al; C to 1 Al (×2)", "bonds_to_the_slab_Å": {"C1–Al(s)": [1.99, 2.01], "C2–Al(s)": [1.99], "C3–Al(s)": [2.07]}, "own_bonds_Å": {"C1–C2": 1.36, "C2–C3": 1.46, "C3–H4": 1.1, "C3–H5": 1.1}, "bader_charge_e": -2.56, "bader_charges_e": {"C1": -1.37, "C2": -0.66, "C3": -0.56, "H4": 0.01, "H5": 0.01}, "work_function_eV": {"clean": 4.06, "with_it": 4.2}, "largest_move_of_a_slab_atom_Å": 0.77, "poses_and_their_eV_above_it_on_the_structures_mesh": [["C to 2 Al; C to 1 Al (×2)", 0.0], ["C to 3 Al; C to 1 Al", 0.24], ["C to 2 Al and 1 Cu; C to 2 Al; C to 1 Al", 0.26], ["C to 2 Al and 1 Cu; C to 2 Al; C to 1 Al", 0.29]], "structure_Å": "C1 0.00 0.00 1.33; C2 0.10 -1.31 1.68; C3 1.26 -2.05 2.17; H4 1.02 -3.01 2.66; H5 1.96 -1.45 2.78; Al(s) -1.40 1.04 0.34; Al(s) 1.57 0.74 0.38; Al(s) -1.18 -2.08 0.37; Al(s) 2.14 -2.61 0.38"}, "notes_on_the_results": {"doubts": ["It moves an atom of the slab by 0.77 Å, so it doesn't simply lie on the face as that was cut."]}, "run_times": ["a search for a fragment's poses with the learned potential PET-MAD (93 atoms): 523 s on 16 vCPUs (AMD EPYC).", "relaxations with a learned potential, and not DFT (93 atoms): 8 s on one shared H100.", "rev-vdW-DF2 relaxation of a slab, 5 runs (88 to 93 atoms): 45 to 169 s each on 16 vCPUs (AMD EPYC).", "rev-vdW-DF2 single point on a slab, with a search for lower electronic states, 3 runs (88 to 93 atoms): 23 to 267 s each on 16 vCPUs (AMD EPYC).", "r²SCAN+rVV10 single point on a slab, with a search for lower electronic states, 2 runs (88 to 93 atoms): 96 to 155 s each on 16 vCPUs (AMD EPYC).", "optB88-vdW single point on a slab, with a search for lower electronic states, 2 runs (88 to 93 atoms): 29 to 65 s each on 16 vCPUs (AMD EPYC).", "RPBE single point on a slab, with a search for lower electronic states, 2 runs (88 to 93 atoms): 28 to 48 s each on 16 vCPUs (AMD EPYC).", "rev-vdW-DF2 force constants of an adsorbate by finite differences in the DFT code (93 atoms): 776 s on 16 vCPUs (AMD EPYC)."]}